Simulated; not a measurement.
{"formula": "Tl2Pt3SnS6", "space_group": "P-3m1", "property": "relaxed structure and formation energy", "method": {"name": "r²SCAN", "program": "our DFT code", "known_error": "On compounds other than oxides and halides in our tests, it missed measured formation enthalpies by 0.06 eV per atom and volumes by 1.6% on average. Its competing phases and elements may have used any of our builds. Put on one zero, their energies agreed within 0.13 meV per atom in nine of ten, but about one magnetic run in fifty ended in another state."}, "notes": ["A learned potential took the relaxation's first steps, and DFT finished it. No distortion of lower symmetry was looked for, except any that an order of spins or orbitals brings, so the crystal may be unstable against one.", "The values with spin–orbit coupling rest on a further run, with no atom moved. All the others leave it out. In our tests on six compounds, our DFT code and VASP differed by 0.01 eV per atom on average in the coupling's effect on the formation energy.", "The hull is built from a list of measured and predicted phases of these elements, in the same method. Most of those were relaxed by a learned potential and then loosely by DFT, which in a few left the potential's cell as it was.", "In our tests the cohesive energies of 22 transition metals missed by 0.4 eV per atom on average, and a compound carries its elements' errors in proportion.", "Without spin–orbit coupling, which lowers free atoms of Tl, Pb, Bi and Po, the cohesive energy is too high.", "The formation energy is relative to hcp Tl, fcc Pt, grey Sn and orthorhombic S₈.", "Our list of phases has no other structure of this formula, so none was compared.", "The gap in r²SCAN is typically 20 to 30% too narrow, by our tests."], "values": {"formation_energy_eV_per_atom": -0.596, "energy_above_hull_meV_per_atom": 0, "cohesive_energy_eV_per_atom": 4.11, "band_gap_eV": 1.22, "gap_is_direct": false, "least_direct_gap_eV": 1.3, "density_g_per_cm3": 7.67, "volume_Å3_per_atom": 23.55, "magnetic_order": "none", "formation_energy_with_spin_orbit_eV_per_atom": -0.562, "band_gap_with_spin_orbit_eV": 1.16, "least_direct_gap_with_spin_orbit_eV": 1.25, "dimensions_of_bonding": 3, "is_polar": false, "nearest_neighbours_Å": {"Pt–S": 2.36, "Sn–S": 2.58, "Tl–Pt": 3.1}, "neighbours": {"Tl": "3 Pt at 3.10 Å and 3 S at 3.29 Å [6 more S at 3.79 Å]", "Pt": "4 S at 2.36 Å and 2 Tl at 3.10 Å [PtS₄ square]", "Sn": "6 S at 2.58 Å [SnS₆ octahedron, angles 80 to 100°]", "S": "2 Pt at 2.36 Å, 1 Sn at 2.58 Å and 1 Tl at 3.29 Å"}, "shortest_distances_of_other_pairs_Å": {"Pt–Pt": 3.64, "Pt–Sn": 3.64}, "lowest_mixture_of_other_formulas": [{"formula": "TlPt2S3", "space_group": "P-3m1", "share_of_atoms": 0.625, "formation_energy_eV_per_atom": -0.549, "structure_is_from": "the Materials Project"}, {"formula": "Tl2SnS3", "space_group": "Pnma", "share_of_atoms": 0.188, "formation_energy_eV_per_atom": -0.513, "structure_is_from": "our own calculations"}, {"formula": "PtSnS", "space_group": "Pca2_1", "share_of_atoms": 0.094, "formation_energy_eV_per_atom": -0.66, "structure_is_by_analogy": true}, {"formula": "PtSn2S6", "space_group": "P-31m", "share_of_atoms": 0.094, "formation_energy_eV_per_atom": -0.511, "structure_is_from": "our own calculations"}], "energy_above_that_mixture_meV_per_atom": -47}, "structure": {"cell": {"a": 7.273, "c": 6.17}, "sites": [["Tl", "2d", "1/3", "2/3", 0.3702], ["Pt", "3e", 0.5, 0, 0], ["Sn", "1a", 0, 0, 0], ["S", "6i", 0.1803, 0.8197, 0.8029]], "relaxed_in": "r²SCAN", "before_relaxation": {"source": "a calculated one, made by putting other elements into a structure from the Materials Project or the Crystallography Open Database and relaxing it with the learned potential PET-OMat", "space_group": "P-3m1", "cell": {"a": 7.386, "c": 6.159}, "sites": [["Tl", "2d", "1/3", "2/3", 0.3726], ["Pt", "3e", 0.5, 0, 0], ["Sn", "1a", 0, 0, 0], ["S", "6i", 0.1817, 0.8183, 0.8065]]}}, "notes_on_the_results": {"notes": ["Through its 3 S, Tl shares edges with 3 Pt, and corners with 3 Sn. Through its 4 S, Pt shares edges with 2 Tl and 2 Sn, and corners with 4 Pt (Pt–S–Pt 101°). Through its 6 S, Sn shares edges with 6 Pt, and corners with 6 Tl.", "The Tl₂SnS₃ in the mixture lies 11 meV per atom below a measured form, which is in space group C2/m (COD 1540278).", "No moments survive from a start with parallel spins.", "The band gap is indirect, from M to H. The least direct gap lies at H."]}, "run_times": {"relaxation_and_ground_state": ["The learned potential PET-MAD, first guess at the structure, which DFT may not use (12 atoms): 17 s on 4 vCPUs (AMD EPYC).", "Our DFT code, r²SCAN single point, 2 runs (12 atoms, 36 k-points): 8 s and 16 s (spin-polarised) on 4 vCPUs (Intel Xeon).", "Our DFT code, r²SCAN relaxation, 2 runs (12 atoms): 14 s (150 k-points, 2 steps) and 19 s (80 k-points, 7 steps) on 4 vCPUs (Intel Xeon).", "Our DFT code, r²SCAN single point with band energies, 3 runs (12 atoms, 48 k-points): from 5 s (bands at 12 k-points) to 19 s (bands at 56 k-points) on 4 vCPUs (Intel Xeon 6975P-C), summing to 37 s.", "Our DFT code, r²SCAN+SOC single point with band energies (12 atoms, 36 k-points, bands at 11 k-points): 50 s on 4 vCPUs (Intel Xeon Platinum 8259CL).", "Together these used 11 vCPU-minutes."]}}